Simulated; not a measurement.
{"formula": "TaNbIn", "space_group": "I4mm", "property": "electric field gradients and quadrupole couplings", "method": {"name": "r²SCAN", "program": "dft", "known_error": "In our tests on 74 crystals, 83 quadrupole couplings of various elements lay typically 10% from the measured ones, and within 25% four times in five, though small ones can be far off."}, "notes": ["The gradients are for atoms at rest. Vzz is the tensor's principal value of largest size. A coupling is the size of eQVzz/h, for the isotope's tabulated quadrupole moment Q (Stone, IAEA, INDC(NDS)-0833, 2021).", "Spin–orbit coupling is left out, which can move the gradients at and beside Ta and In. In our tests it moved some heavy elements' by next to nothing, and Bi's in Bi₂Se₃ by over half."], "caution": "Some of these results are doubtful; see the notes after them.", "structure": {"cell": {"a": 3.495, "c": 9.454}, "sites": [["Ta", "2a", 0, 0, 0], ["Nb", "2a", 0, 0, 0.3604], ["In", "2a", 0, 0, 0.6803]], "relaxed_in": "r²SCAN", "starting_structure": "a calculated one from the Alexandria database"}, "values": {"sites": {"Ta": {"Vzz_1e21_V_per_m2": 5.29, "asymmetry": 0.0, "isotope": "181Ta", "quadrupole_coupling_size_MHz": 406, "highest_NQR_line_MHz": 86.9}, "Nb": {"Vzz_1e21_V_per_m2": 2.17, "asymmetry": 0.0, "isotope": "93Nb", "quadrupole_coupling_size_MHz": 16.8, "highest_NQR_line_MHz": 2.8}, "In": {"Vzz_1e21_V_per_m2": -8.17, "asymmetry": 0.0, "Vzz_axis": "along c (along its bonds to Nb and Ta)", "isotope": "115In", "quadrupole_coupling_size_MHz": 152, "highest_NQR_line_MHz": 25.4}}}, "ground_state": {"method": "r²SCAN", "program": "dft", "energy_above_hull_meV_per_atom": 85, "magnetic_order": "none"}, "notes_on_the_results": {"notes": ["By Löwdin's projections, In's p orbital along the axis of Vzz holds 0.88 electrons, and the two across it 0.79 each on average. These counts move charge from anions to cations, so they compare only between sites with like neighbours, and to about 0.03 electron. In our tests an imbalance of under 0.2 electron followed the gradient poorly.", "At Ta and Nb, a coarser mesh of k-points may change the gradient by up to a quarter, or by 0.04 × 10²¹ V/m² where it is small."]}, "run_times": {"this_property": ["r²SCAN single point with electric field gradients (3 atoms, 18,432 k-points): 15 s on 16 vCPUs (Intel Xeon).", "r²SCAN single point with electric field gradients (3 atoms, 6,912 k-points): 50 s on 4 vCPUs (Intel Xeon).", "r²SCAN single point (3 atoms, 4,000 k-points): 41 s on 4 vCPUs (Intel Xeon).", "Together these used 10 vCPU-minutes."]}}